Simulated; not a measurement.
{"formula": "Y2Pd3Ge2", "space_group": "C2/m", "property": "orbital make-up of the electronic states", "method": {"name": "r²SCAN, with Löwdin's projections of the states", "program": "our DFT code", "known_error": "In our tests on 61 crystals, our DFT code and VASP agreed within 0.05 eV on a centre and 1 point on a share nine times in ten, but another choice of orbitals often changes a share by 10 to 60% of itself, and typically moves a centre by 0.1 eV, or by 0.3 for an early metal's d and 0.7 for a metal's p."}, "notes": ["Our DFT code projects the states on free atoms' orbitals, made orthogonal by Löwdin's method, and our own script averages over energy, so counts and shares are approximate.", "A shell's centre is the mean energy of the middle 80% of its filled states, over all its element's atoms, and its marks are the means around their 10% and 90% points. Its count includes its share of the bonds, so a formally empty shell has one too.", "Energies are from the Fermi level, and states are counted down to −12 eV, or −17 for Y 4d, Ge 4s and Ge 4p. A shell may have gaps between its marks, so its centre is a mean and needn't be a level. Weight in a distant band can pull a mark far out, and the centre too.", "Densities of states are of both spins, and are converged to about 5%, except beside narrow peaks and in dips. Those at the Fermi level are averaged over about 0.1 eV, so beside a steep edge they take in its tail.", "The rest of the states lies in shells that aren't named, such as most elements' outer s, or in no orbital, as between the atoms. Most metals' empty p shells aren't projected on, so their neighbours' counts and shares take in part of that weight.", "The d shell of Y is wide enough to take in part of the neighbours' states, so its weight in the filled states and at the Fermi level can be too high."], "structure": {"cell": {"a": 10.266, "b": 3.979, "c": 6.972, "beta": 113.12}, "sites": [["Y", "4i", 0.3707, 0, 0.2369], ["Pd", "2a", 0, 0, 0], ["Pd", "4i", 0.1233, 0, 0.4349], ["Ge", "4i", 0.3445, 0, 0.7833]], "relaxed_in": "r²SCAN", "starting_structure": "a calculated one from the Alexandria database"}, "values": {"filled_shells": {"Y 4d": {"electrons_per_atom": 2.0, "centre_eV": -2.39, "lower_mark_eV": -6.7, "upper_mark_eV": -0.3}, "Pd 4d": {"electrons_per_atom": 9.3, "centre_eV": -3.32, "lower_mark_eV": -4.8, "upper_mark_eV": -1.8}, "Ge 4s": {"electrons_per_atom": 1.4, "centre_eV": -9.0, "lower_mark_eV": -10.1, "upper_mark_eV": -3.6}, "Ge 4p": {"electrons_per_atom": 3.0, "centre_eV": -3.09, "lower_mark_eV": -5.3, "upper_mark_eV": -0.5}}, "states_at_the_fermi_level_per_eV_per_atom": 0.46, "mean_states_per_eV_per_atom_in_ranges_from_the_fermi_level": {"−1.5 to 0 eV": 0.55, "−0.3 to 0 eV": 0.52, "0 to 0.3 eV": 0.39, "0 to 1.5 eV": 0.41}, "shares_at_the_fermi_level_percent": {"Y 4d": 37, "Ge 4p": 30, "Pd 4d": 19, "Ge 4s": 2, "the rest": 12}, "states_at_the_fermi_level_per_eV_per_atom_of_its_element": {"Y 4d": 0.59, "Pd 4d": 0.2, "Ge 4s": 0.024, "Ge 4p": 0.49}}, "ground_state": {"method": "r²SCAN", "program": "our DFT code", "energy_above_hull_meV_per_atom": 67, "magnetic_order": "none"}, "notes_on_the_results": {"notes": ["Within 1.5 eV of the Fermi level the density of states, per eV and atom and averaged over about 0.1 eV, is highest (0.64) at −1.20 eV. Within 1.5 eV of the Fermi level it is lowest (0.31) at +0.85 eV."]}, "run_times": {"this_property": ["Our DFT code, r²SCAN single point with density of states (7 atoms, 600 k-points, 3,240-point k-mesh for the density of states): 35 s on 16 vCPUs (AMD EPYC)."]}}